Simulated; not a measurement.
{"series": "Pd_ad in monolayer MoS₂", "what_changes": "the biaxial strain", "about": "These values are gathered from the members' own records, and the series may have further members that aren't given here. A pair of members is compared in the methods that have both. The methods disagree on it if two put it in opposite orders, each by more than any stated margin, and it's otherwise too close to tell if one is within that margin. Signs are counted likewise. A percentage is null where the mean size is within the margin. Agreement between methods doesn't show that they're right.", "quantities": [{"quantity": "the neutral defect's formation energy, with every element from its own phase, in eV", "methods_and_checks": ["Plane-wave DFT, of single defects or pairs in free-standing monolayers, in cells of 72 to 252 sites at Γ, with no spin–orbit coupling. Each charge's lowest shape and spin was searched for, and charged cells are corrected to a lone defect. HSE06, r²SCAN+rVV10 and rev-vdW-DF2 are relaxed on their own lattices. The screened hybrid, whose exact exchange follows the sheet's screening, is a single point on HSE06's structure. X_Y is X on a site of Y, v a vacancy, ad an adatom and i an interstitial. The levels missed their lab check, by about 15% of the gap against 12 that were measured on substrates, and ordered those no better than chance. HSE06's type of doping was right in 24 of 26 cases. No formation energy was checked against a measurement."], "members": [{"member": "-2%", "note": "Its reservoir is a metal that HSE06 suits poorly.", "HSE06": 1.45, "r²SCAN+rVV10": 1.9, "rev-vdW-DF2": 1.8}, {"member": "0%", "note": "Its reservoir is a metal that HSE06 suits poorly.", "HSE06": 1.33, "r²SCAN+rVV10": 1.77, "rev-vdW-DF2": 1.68}, {"member": "+2%", "note": "Its reservoir is a metal that HSE06 suits poorly.", "HSE06": 1.21, "r²SCAN+rVV10": 1.65, "rev-vdW-DF2": 1.56}, {"member": "+4%", "note": "Its reservoir is a metal that HSE06 suits poorly.", "HSE06": 1.1, "r²SCAN+rVV10": 1.53, "rev-vdW-DF2": 1.45}], "agreement": {"margin": 0.1, "all methods": {"on_each_member's_sign": {"agree": 4, "disagree": 0}, "on_each_pair's_order": {"agree": 6, "disagree": 0}}, "r²SCAN+rVV10 against HSE06": {"on_each_member's_sign": {"agree": 4, "disagree": 0}, "on_each_pair's_order": {"agree": 6, "disagree": 0}, "mean_difference": 0.44, "mean_absolute_difference_as_percent_of_the_mean_size": 34.6, "mean_absolute_difference_in_changes_between_members_as_percent_of_their_mean_size": 5.1}, "rev-vdW-DF2 against HSE06": {"on_each_member's_sign": {"agree": 4, "disagree": 0}, "on_each_pair's_order": {"agree": 6, "disagree": 0}, "mean_difference": 0.35, "mean_absolute_difference_as_percent_of_the_mean_size": 27.5, "mean_absolute_difference_in_changes_between_members_as_percent_of_their_mean_size": 0.0}}}, {"quantity": "the (+1/0) level, in eV above the middle of each method's own gap", "methods_and_checks": ["Plane-wave DFT, of single defects or pairs in free-standing monolayers, in cells of 72 to 252 sites at Γ, with no spin–orbit coupling. Each charge's lowest shape and spin was searched for, and charged cells are corrected to a lone defect. HSE06, r²SCAN+rVV10 and rev-vdW-DF2 are relaxed on their own lattices. The screened hybrid, whose exact exchange follows the sheet's screening, is a single point on HSE06's structure. X_Y is X on a site of Y, v a vacancy, ad an adatom and i an interstitial. The levels missed their lab check, by about 15% of the gap against 12 that were measured on substrates, and ordered those no better than chance. HSE06's type of doping was right in 24 of 26 cases. No formation energy was checked against a measurement."], "members": [{"member": "-2%", "note": "HSE06's gap is 2.50 eV. At the charge +1, r²SCAN+rVV10 has another shape or spin than HSE06, and rev-vdW-DF2 starts from that.", "HSE06": -1.15, "screened hybrid": -1.28, "r²SCAN+rVV10": -1.26, "rev-vdW-DF2": -1.19}, {"member": "0%", "note": "HSE06's gap is 2.22 eV.", "HSE06": -1.12, "screened hybrid": -1.13, "r²SCAN+rVV10": -1.07, "rev-vdW-DF2": -1.12}, {"member": "+2%", "note": "HSE06's gap is 1.75 eV.", "HSE06": -0.94, "screened hybrid": -0.96, "r²SCAN+rVV10": -0.88, "rev-vdW-DF2": -0.9}, {"member": "+4%", "note": "HSE06's gap is 1.29 eV.", "HSE06": -0.78, "screened hybrid": -0.78, "r²SCAN+rVV10": -0.68, "rev-vdW-DF2": -0.71}], "agreement": {"margin": 0.1, "all methods": {"on_each_member's_sign": {"agree": 4, "disagree": 0}, "on_each_pair's_order": {"agree": 5, "disagree": 0, "too_close_to_tell": 1}}, "screened hybrid against HSE06": {"on_each_member's_sign": {"agree": 4, "disagree": 0}, "on_each_pair's_order": {"agree": 5, "disagree": 0, "too_close_to_tell": 1}, "mean_difference": -0.04, "mean_absolute_difference_as_percent_of_the_mean_size": 4.0, "mean_absolute_difference_in_changes_between_members_as_percent_of_their_mean_size": 31.0}, "r²SCAN+rVV10 against HSE06": {"on_each_member's_sign": {"agree": 4, "disagree": 0}, "on_each_pair's_order": {"agree": 5, "disagree": 0, "too_close_to_tell": 1}, "mean_difference": 0.025, "mean_absolute_difference_as_percent_of_the_mean_size": 8.0, "mean_absolute_difference_in_changes_between_members_as_percent_of_their_mean_size": 49.6}, "rev-vdW-DF2 against HSE06": {"on_each_member's_sign": {"agree": 4, "disagree": 0}, "on_each_pair's_order": {"agree": 5, "disagree": 0, "too_close_to_tell": 1}, "mean_difference": 0.0175, "mean_absolute_difference_as_percent_of_the_mean_size": 3.8, "mean_absolute_difference_in_changes_between_members_as_percent_of_their_mean_size": 28.7}}}]}